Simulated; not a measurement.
{"material": "amorphous Ca₂Sc₂O₅ on GaN", "family": "amorphous insulators on GaN and silicon carbide", "design": {"channel": "GaN", "host": "Ca", "guest": "Sc", "share": 0.5, "nitrogen": 0}, "what": "one periodic stack of amorphous Ca₂Sc₂O₅ and GaN(0001), with two interfaces", "formula": "Ca26Ga120Sc26H18N120O74", "method": "Quenched from the melt with the learned potential PET-MAD, and partly relaxed in r²SCAN with the channel's inner planes held. The barriers use this stack's line-up, HSE06 edges for the channel, and dielectric-dependent PBE0 edges for the vibrating glass. The channel is two mirrored halves, whose backs are capped with hydrogen and face each other across a gap.", "check_against_measurements": {"summary": "Barriers for holes were compared with 18 photoemission values from three groups, mostly of simple oxides on GaN. A change of insulator within one group's values was 0.63 eV off, against 1.03 eV for predicting no change, but among the metal oxides alone it was hardly better than predicting no change. Barriers for electrons failed the same check (1.6 eV off, no better than no change), and oxynitrides, the interface's own dipole and the other properties are unchecked.", "properties": {"barrier for holes": {"bar": "missed, with an error in a change of 0.63 eV, where 0.5 was allowed and predicting no change gives 1.03", "least_change_taken_as_resolved": "0.65 eV"}}, "failed": {"barrier for electrons": "an error in a change of 1.63 eV, against a bar of 0.50 and 1.60 for predicting no change"}}, "known_limit": "Against 12 measured cases on GaN and SiC, ten of this method's conduction edges were within about 0.8 eV, as often high as low. MgO's was about 3 eV too low, and that of an oxide of Al and Ti 1.5 eV too high. So a change in the barrier for electrons between insulators was no better than predicting none.", "caveats": ["By our own rule, a cell is partly crystallised if its cations' strongest Bragg peak is over half a perfect crystal's. Glassy ones have 0.15 to 0.4 of it, and some lie between.", "The hybrid's gaps of these glasses can miss those of real films by about 2 eV either way. Silica's is 9.9 eV against a measured 8.9 (Afanas'ev and Stesmans, 2000), and MgO's barriers on GaN are 2.3 eV for holes and 0.1 for electrons, against a measured 1.2 and 2.8 (Supardan and colleagues, 2019)."], "quench_ps": 13.8, "partly_crystallised": false, "strongest_bragg_peak_of_the_cations": 0.208, "barriers_ev": {"electrons": 1.467, "holes": 1.029}, "r2scan_gap_at_one_k_point_ev": 2.368, "largest_force_left_ev_angstrom": 0.044, "structure_from_learned_potential": {"lattice_angstrom": [[9.567, 5.524, 0.0], [-9.567, 5.524, 0.0], [0.0, 0.0, 51.18]], "sites_fractional": [["Ga", 0.0018, 0.4983, 0.5487], ["Ga", 0.17, 0.8293, 0.5493], ["Ga", 0.0028, 0.9965, 0.5486], ["Ga", 0.1714, 0.3319, 0.5491], ["Ga", 0.3366, 0.6637, 0.5497], ["Ga", 0.3365, 0.1652, 0.5472], ["Ga", 0.5023, 0.5006, 0.5487], ["Ga", 0.6673, 0.8276, 0.5482], ["Ga", 0.5071, 0.9959, 0.5485], ["Ga", 0.6684, 0.3326, 0.5472], ["Ga", 0.8337, 0.6599, 0.5499], ["Ga", 0.8368, 0.1677, 0.539], ["N", 0.1705, 0.6635, 0.5362], ["N", 0.339, 0.9979, 0.5363], ["N", 0.1678, 0.1639, 0.5356], ["N", 0.3351, 0.4983, 0.5359], ["N", 0.5013, 0.8283, 0.5354], ["N", 0.5014, 0.3335, 0.5353], ["N", 0.6698, 0.6637, 0.5357], ["N", 0.8354, 0.9979, 0.5355], ["N", 0.6678, 0.1651, 0.5346], ["N", 0.8357, 0.4971, 0.5351], ["N", 0.0014, 0.8294, 0.5365], ["N", 0.0063, 0.3332, 0.535], ["Ga", 0.1679, 0.6668, 0.498], ["Ga", 0.3335, 0.9992, 0.4979], ["Ga", 0.1668, 0.1665, 0.4976], ["Ga", 0.3341, 0.5005, 0.4979], ["Ga", 0.4995, 0.832, 0.4977], ["Ga", 0.4998, 0.3339, 0.4974], ["Ga", 0.6672, 0.6655, 0.4978], ["Ga", 0.8335, 0.9969, 0.4966], ["Ga", 0.664, 0.1664, 0.4962], ["Ga", 0.834, 0.5004, 0.4975], ["Ga", 0.0001, 0.832, 0.4982], ["Ga", 0.0038, 0.3365, 0.4965], ["N", 0.0, 0.5, 0.485], ["N", 0.1667, 0.8333, 0.485], ["N", 0.0, 0.0, 0.485], ["N", 0.1667, 0.3333, 0.485], ["N", 0.3333, 0.6667, 0.485], ["N", 0.3333, 0.1667, 0.485], ["N", 0.5, 0.5, 0.485], ["N", 0.6667, 0.8333, 0.485], ["N", 0.5, 0.0, 0.485], ["N", 0.6667, 0.3333, 0.485], ["N", 0.8333, 0.6667, 0.485], ["N", 0.8333, 0.1667, 0.485], ["Ga", 0.0, 0.5, 0.4467], ["Ga", 0.1667, 0.8333, 0.4467], ["Ga", 0.0, 0.0, 0.4467], ["Ga", 0.1667, 0.3333, 0.4467], ["Ga", 0.3333, 0.6667, 0.4467], ["Ga", 0.3333, 0.1667, 0.4467], ["Ga", 0.5, 0.5, 0.4467], ["Ga", 0.6667, 0.8333, 0.4467], ["Ga", 0.5, 0.0, 0.4467], ["Ga", 0.6667, 0.3333, 0.4467], ["Ga", 0.8333, 0.6667, 0.4467], ["Ga", 0.8333, 0.1667, 0.4467], ["N", 0.1667, 0.6667, 0.4342], ["N", 0.3333, 1.0, 0.4342], ["N", 0.1667, 0.1667, 0.4342], ["N", 0.3333, 0.5, 0.4342], ["N", 0.5, 0.8333, 0.4342], ["N", 0.5, 0.3333, 0.4342], ["N", 0.6667, 0.6667, 0.4342], ["N", 0.8333, 1.0, 0.4342], ["N", 0.6667, 0.1667, 0.4342], ["N", 0.8333, 0.5, 0.4342], ["N", 0.0, 0.8333, 0.4342], ["N", 1.0, 0.3333, 0.4342], ["Ga", 0.1667, 0.6667, 0.396], ["Ga", 0.3333, 1.0, 0.396], ["Ga", 0.1667, 0.1667, 0.396], ["Ga", 0.3333, 0.5, 0.396], ["Ga", 0.5, 0.8333, 0.396], ["Ga", 0.5, 0.3333, 0.396], ["Ga", 0.6667, 0.6667, 0.396], ["Ga", 0.8333, 1.0, 0.396], ["Ga", 0.6667, 0.1667, 0.396], ["Ga", 0.8333, 0.5, 0.396], ["Ga", 0.0, 0.8333, 0.396], ["Ga", 1.0, 0.3333, 0.396], ["N", 0.0, 0.5, 0.3835], ["N", 0.1667, 0.8333, 0.3835], ["N", 0.0, 0.0, 0.3835], ["N", 0.1667, 0.3333, 0.3835], ["N", 0.3333, 0.6667, 0.3835], ["N", 0.3333, 0.1667, 0.3835], ["N", 0.5, 0.5, 0.3835], ["N", 0.6667, 0.8333, 0.3835], ["N", 0.5, 0.0, 0.3835], ["N", 0.6667, 0.3333, 0.3835], ["N", 0.8333, 0.6667, 0.3835], ["N", 0.8333, 0.1667, 0.3835], ["Ga", 0.0, 0.5, 0.3452], ["Ga", 0.1667, 0.8333, 0.3452], ["Ga", 0.0, 0.0, 0.3452], ["Ga", 0.1667, 0.3333, 0.3452], ["Ga", 0.3333, 0.6667, 0.3452], ["Ga", 0.3333, 0.1667, 0.3452], ["Ga", 0.5, 0.5, 0.3452], ["Ga", 0.6667, 0.8333, 0.3452], ["Ga", 0.5, 0.0, 0.3452], ["Ga", 0.6667, 0.3333, 0.3452], ["Ga", 0.8333, 0.6667, 0.3452], ["Ga", 0.8333, 0.1667, 0.3452], ["N", 0.1667, 0.6667, 0.3327], ["N", 0.3333, 1.0, 0.3327], ["N", 0.1667, 0.1667, 0.3327], ["N", 0.3333, 0.5, 0.3327], ["N", 0.5, 0.8333, 0.3327], ["N", 0.5, 0.3333, 0.3327], ["N", 0.6667, 0.6667, 0.3327], ["N", 0.8333, 1.0, 0.3327], ["N", 0.6667, 0.1667, 0.3327], ["N", 0.8333, 0.5, 0.3327], ["N", 0.0, 0.8333, 0.3327], ["N", 1.0, 0.3333, 0.3327], ["H", 0.3333, 1.0, 0.3128], ["H", 0.1667, 0.1667, 0.3128], ["H", 0.3333, 0.5, 0.3128], ["H", 0.5, 0.8333, 0.3128], ["H", 0.6667, 0.6667, 0.3128], ["H", 0.6667, 0.1667, 0.3128], ["H", 0.8333, 0.5, 0.3128], ["H", 0.0, 0.8333, 0.3128], ["H", 1.0, 0.3333, 0.3128], ["Ga", 0.9995, 0.4993, 0.0076], ["Ga", 0.1462, 0.817, 0.0008], ["Ga", 0.9986, 0.0009, 0.0002], ["Ga", 0.1677, 0.3312, 0.9963], ["Ga", 0.3286, 0.673, 0.9988], ["Ga", 0.3318, 0.1649, 0.9988], ["Ga", 0.5039, 0.5023, 0.9973], ["Ga", 0.6666, 0.8344, 0.9986], ["Ga", 0.5003, 0.0003, 0.9975], ["Ga", 0.6715, 0.3342, 0.9996], ["Ga", 0.8496, 0.6686, 0.0029], ["Ga", 0.8316, 0.1643, 0.9988], ["N", 0.1648, 0.6653, 0.0146], ["N", 0.325, 0.9898, 0.0099], ["N", 0.1669, 0.1682, 0.0121], ["N", 0.3333, 0.5026, 0.01], ["N", 0.5004, 0.8342, 0.0119], ["N", 0.5017, 0.3333, 0.0113], ["N", 0.6751, 0.6682, 0.0107], ["N", 0.8317, 0.9997, 0.0124], ["N", 0.6657, 0.1659, 0.012], ["N", 0.8321, 0.4968, 0.0152], ["N", 0.0004, 0.8407, 0.0154], ["N", 0.0005, 0.3313, 0.0117], ["Ga", 0.1688, 0.6684, 0.0523], ["Ga", 0.3328, 0.999, 0.0495], ["Ga", 0.167, 0.167, 0.0501], ["Ga", 0.3331, 0.5, 0.0491], ["Ga", 0.5005, 0.834, 0.05], ["Ga", 0.5001, 0.3337, 0.0498], ["Ga", 0.6671, 0.6671, 0.0499], ["Ga", 0.8329, 0.9993, 0.0503], ["Ga", 0.6664, 0.1662, 0.0501], ["Ga", 0.8313, 0.4991, 0.0527], ["Ga", 0.0006, 0.8352, 0.0523], ["Ga", 0.0004, 0.3304, 0.0509], ["N", 0.0, 0.5, 0.0633], ["N", 0.1667, 0.8333, 0.0633], ["N", 0.0, 0.0, 0.0633], ["N", 0.1667, 0.3333, 0.0633], ["N", 0.3333, 0.6667, 0.0633], ["N", 0.3333, 0.1667, 0.0633], ["N", 0.5, 0.5, 0.0633], ["N", 0.6667, 0.8333, 0.0633], ["N", 0.5, 0.0, 0.0633], ["N", 0.6667, 0.3333, 0.0633], ["N", 0.8333, 0.6667, 0.0633], ["N", 0.8333, 0.1667, 0.0633], ["Ga", 0.0, 0.5, 0.1015], ["Ga", 0.1667, 0.8333, 0.1015], ["Ga", 0.0, 0.0, 0.1015], ["Ga", 0.1667, 0.3333, 0.1015], ["Ga", 0.3333, 0.6667, 0.1015], ["Ga", 0.3333, 0.1667, 0.1015], ["Ga", 0.5, 0.5, 0.1015], ["Ga", 0.6667, 0.8333, 0.1015], ["Ga", 0.5, 0.0, 0.1015], ["Ga", 0.6667, 0.3333, 0.1015], ["Ga", 0.8333, 0.6667, 0.1015], ["Ga", 0.8333, 0.1667, 0.1015], ["N", 0.1667, 0.6667, 0.114], ["N", 0.3333, 1.0, 0.114], ["N", 0.1667, 0.1667, 0.114], ["N", 0.3333, 0.5, 0.114], ["N", 0.5, 0.8333, 0.114], ["N", 0.5, 0.3333, 0.114], ["N", 0.6667, 0.6667, 0.114], ["N", 0.8333, 1.0, 0.114], ["N", 0.6667, 0.1667, 0.114], ["N", 0.8333, 0.5, 0.114], ["N", 0.0, 0.8333, 0.114], ["N", 1.0, 0.3333, 0.114], ["Ga", 0.1667, 0.6667, 0.1522], ["Ga", 0.3333, 1.0, 0.1522], ["Ga", 0.1667, 0.1667, 0.1522], ["Ga", 0.3333, 0.5, 0.1522], ["Ga", 0.5, 0.8333, 0.1522], ["Ga", 0.5, 0.3333, 0.1522], ["Ga", 0.6667, 0.6667, 0.1522], ["Ga", 0.8333, 1.0, 0.1522], ["Ga", 0.6667, 0.1667, 0.1522], ["Ga", 0.8333, 0.5, 0.1522], ["Ga", 0.0, 0.8333, 0.1522], ["Ga", 1.0, 0.3333, 0.1522], ["N", 0.0, 0.5, 0.1647], ["N", 0.1667, 0.8333, 0.1647], ["N", 0.0, 0.0, 0.1647], ["N", 0.1667, 0.3333, 0.1647], ["N", 0.3333, 0.6667, 0.1647], ["N", 0.3333, 0.1667, 0.1647], ["N", 0.5, 0.5, 0.1647], ["N", 0.6667, 0.8333, 0.1647], ["N", 0.5, 0.0, 0.1647], ["N", 0.6667, 0.3333, 0.1647], ["N", 0.8333, 0.6667, 0.1647], ["N", 0.8333, 0.1667, 0.1647], ["Ga", 0.0, 0.5, 0.203], ["Ga", 0.1667, 0.8333, 0.203], ["Ga", 0.0, 0.0, 0.203], ["Ga", 0.1667, 0.3333, 0.203], ["Ga", 0.3333, 0.6667, 0.203], ["Ga", 0.3333, 0.1667, 0.203], ["Ga", 0.5, 0.5, 0.203], ["Ga", 0.6667, 0.8333, 0.203], ["Ga", 0.5, 0.0, 0.203], ["Ga", 0.6667, 0.3333, 0.203], ["Ga", 0.8333, 0.6667, 0.203], ["Ga", 0.8333, 0.1667, 0.203], ["N", 0.1667, 0.6667, 0.2155], ["N", 0.3333, 1.0, 0.2155], ["N", 0.1667, 0.1667, 0.2155], ["N", 0.3333, 0.5, 0.2155], ["N", 0.5, 0.8333, 0.2155], ["N", 0.5, 0.3333, 0.2155], ["N", 0.6667, 0.6667, 0.2155], ["N", 0.8333, 1.0, 0.2155], ["N", 0.6667, 0.1667, 0.2155], ["N", 0.8333, 0.5, 0.2155], ["N", 0.0, 0.8333, 0.2155], ["N", 1.0, 0.3333, 0.2155], ["H", 0.3333, 1.0, 0.2354], ["H", 0.1667, 0.1667, 0.2354], ["H", 0.3333, 0.5, 0.2354], ["H", 0.5, 0.8333, 0.2354], ["H", 0.6667, 0.6667, 0.2354], ["H", 0.6667, 0.1667, 0.2354], ["H", 0.8333, 0.5, 0.2354], ["H", 0.0, 0.8333, 0.2354], ["H", 1.0, 0.3333, 0.2354], ["Sc", 0.8327, 0.4547, 0.6056], ["O", 0.9849, 0.7671, 0.6984], ["O", 0.7355, 0.5032, 0.8561], ["Sc", 0.9913, 0.303, 0.6444], ["Sc", 0.944, 0.6459, 0.664], ["O", 0.4481, 0.3704, 0.766], ["O", 0.6113, 0.6486, 0.8117], ["O", 0.8349, 0.1536, 0.9632], ["O", 0.154, 0.6776, 0.6719], ["O", 0.8513, 0.9666, 0.803], ["Sc", 0.6005, 0.8041, 0.8903], ["Ca", 0.8276, 0.0665, 0.6013], ["O", 0.081, 0.1759, 0.9119], ["O", 0.5536, 0.3072, 0.9015], ["Ca", 0.4616, 0.9371, 0.7334], ["O", 0.8219, 0.5986, 0.9224], ["Ca", 0.1402, 0.69, 0.7153], ["O", 0.3535, 0.6595, 0.5864], ["Ca", 0.4637, 0.1876, 0.7121], ["O", 0.6584, 0.8377, 0.9622], ["O", 0.8281, 0.639, 0.5853], ["O", 0.1405, 0.2982, 0.9612], ["O", 0.2079, 0.9966, 0.919], ["Ca", 0.3597, 0.4358, 0.7283], ["O", 0.277, 0.9394, 0.7108], ["Ca", 0.7662, 0.3286, 0.8988], ["O", 0.4354, 0.1086, 0.7587], ["Sc", 0.5901, 0.736, 0.7205], ["O", 0.3709, 0.3059, 0.8568], ["O", 0.4996, 0.8471, 0.9179], ["Ca", 0.8977, 0.0588, 0.8826], ["O", 0.3972, 0.8649, 0.6332], ["Ca", 0.3584, 0.0006, 0.6042], ["O", 0.9757, 0.6095, 0.6277], ["Sc", 0.5443, 0.4275, 0.8743], ["Ca", 0.887, 0.9536, 0.659], ["O", 0.0714, 0.0798, 0.8507], ["O", 0.1794, 0.4788, 0.6377], ["O", 0.6965, 0.9235, 0.6311], ["Ca", 0.2898, 0.9147, 0.6654], ["O", 0.6475, 0.43, 0.6309], ["O", 0.1799, 0.826, 0.5849], ["O", 0.433, 0.2136, 0.6702], ["Ca", 0.8174, 0.6973, 0.8845], ["O", 0.6567, 0.9327, 0.7384], ["O", 0.9615, 0.5891, 0.7431], ["Sc", 0.9816, 0.2605, 0.9352], ["O", 0.6682, 0.9223, 0.8588], ["O", 0.7913, 0.1435, 0.9111], ["O", 0.4999, 0.5005, 0.5854], ["Ca", 0.689, 0.6795, 0.6135], ["O", 0.4087, 0.713, 0.6991], ["Ca", 0.0036, 0.818, 0.6085], ["O", 0.5194, 0.5213, 0.9618], ["O", 0.9967, 0.968, 0.965], ["Sc", 0.8992, 0.529, 0.9477], ["O", 0.6562, 0.322, 0.5827], ["Sc", 0.103, 0.9553, 0.7135], ["Sc", 0.756, 0.0568, 0.7064], ["Ca", 0.5295, 0.343, 0.9438], ["O", 0.564, 0.5512, 0.7049], ["O", 0.7873, 0.8624, 0.906], ["Sc", 0.1542, 0.106, 0.9433], ["O", 0.9884, 0.6892, 0.9748], ["Sc", 0.5221, 0.8339, 0.606], ["Sc", 0.1664, 0.1611, 0.6038], ["Ca", 0.2295, 0.1314, 0.8846], ["O", 0.5358, 0.9915, 0.5838], ["O", 0.9267, 0.1678, 0.7308], ["O", 0.5903, 0.0774, 0.6966], ["O", 0.8264, 0.465, 0.6836], ["Ca", 0.7701, 0.572, 0.7161], ["O", 0.3344, 0.1723, 0.9632], ["Ca", 0.4423, 0.6536, 0.9443], ["Sc", 0.5098, 0.3446, 0.6021], ["Sc", 0.2469, 0.554, 0.6771], ["O", 0.1296, 0.4569, 0.7092], ["O", 0.5232, 0.0261, 0.9618], ["O", 0.3396, 0.1712, 0.5836], ["Sc", 0.5838, 0.5857, 0.7743], ["O", 0.1723, 0.1026, 0.7978], ["Sc", 0.0056, 0.9467, 0.8192], ["Ca", 0.8952, 0.3768, 0.7209], ["O", 0.8611, 0.7553, 0.6448], ["Ca", 0.6781, 0.2735, 0.6606], ["O", 0.1811, 0.33, 0.5849], ["O", 0.563, 0.609, 0.8871], ["Ca", 0.169, 0.6462, 0.6106], ["O", 0.2698, 0.367, 0.6803], ["O", 0.6713, 0.3418, 0.7333], ["O", 0.0005, 0.0061, 0.5845], ["Ca", 0.5431, 0.8332, 0.6634], ["O", 0.4682, 0.633, 0.7518], ["O", 0.2261, 0.1885, 0.7293], ["Sc", 0.7749, 0.6102, 0.8221], ["O", 0.6788, 0.8357, 0.5835], ["O", 0.9628, 0.7513, 0.8044], ["Ca", 0.3295, 0.8971, 0.9382], ["Ca", 0.8183, 0.7846, 0.9448], ["O", 0.0859, 0.0732, 0.6846], ["O", 0.0616, 0.9215, 0.7527], ["Ca", 0.86, 0.9767, 0.7591], ["Sc", 0.9264, 0.7102, 0.7663], ["O", 0.9651, 0.4276, 0.9255], ["Sc", 0.593, 0.3152, 0.7674], ["O", 0.9937, 0.4792, 0.5835], ["O", 0.7224, 0.8794, 0.6911], ["O", 0.3399, 0.3215, 0.6268], ["Sc", 0.7025, 0.8425, 0.8277], ["O", 0.2002, 0.0222, 0.633], ["O", 0.3016, 0.7089, 0.9649], ["O", 0.7245, 0.3827, 0.9652], ["O", 0.7572, 0.7203, 0.7508], ["O", 0.4826, 0.6316, 0.6358], ["Ca", 0.5116, 0.4717, 0.663], ["Sc", 0.0835, 0.2423, 0.7037], ["Sc", 0.2503, 0.189, 0.6591], ["Sc", 0.331, 0.4898, 0.6107], ["O", 0.0206, 0.1523, 0.6306], ["O", 0.8263, 0.2831, 0.6268], ["O", 0.8376, 0.7963, 0.8439], ["Sc", 0.2543, 0.114, 0.7634], ["Ca", 0.2261, 0.2646, 0.827], ["O", 0.9147, 0.2114, 0.6798], ["Sc", 0.6678, 0.0069, 0.9416], ["O", 0.7226, 0.5048, 0.7863]]}, "structure_after_r2scan": {"lattice_angstrom": [[9.567, 5.524, 0.0], [-9.567, 5.524, 0.0], [0.0, 0.0, 51.18]], "sites_fractional": [["Ga", 0.998, 0.4988, 0.5492], ["Ga", 0.1663, 0.8302, 0.5496], ["Ga", 0.9995, 0.9973, 0.5486], ["Ga", 0.1685, 0.3327, 0.549], ["Ga", 0.3325, 0.6641, 0.5498], ["Ga", 0.3333, 0.1661, 0.5475], ["Ga", 0.4989, 0.5014, 0.5488], ["Ga", 0.6637, 0.8281, 0.5485], ["Ga", 0.5032, 0.9963, 0.5487], ["Ga", 0.6647, 0.3335, 0.5478], ["Ga", 0.8305, 0.6607, 0.55], ["Ga", 0.8342, 0.1686, 0.5391], ["N", 0.1669, 0.6643, 0.5364], ["N", 0.3357, 0.9988, 0.5365], ["N", 0.1651, 0.1646, 0.5357], ["N", 0.3324, 0.4994, 0.536], ["N", 0.4982, 0.829, 0.5356], ["N", 0.4982, 0.3343, 0.5355], ["N", 0.6668, 0.6645, 0.5359], ["N", 0.8321, 0.9983, 0.5356], ["N", 0.665, 0.1661, 0.535], ["N", 0.8323, 0.4974, 0.5354], ["N", 0.9984, 0.8302, 0.5366], ["N", 0.0035, 0.3345, 0.5353], ["Ga", 0.1674, 0.6669, 0.4983], ["Ga", 0.3331, 0.9993, 0.4981], ["Ga", 0.1666, 0.1666, 0.4977], ["Ga", 0.3339, 0.5007, 0.498], ["Ga", 0.4991, 0.832, 0.4978], ["Ga", 0.4995, 0.3341, 0.4976], ["Ga", 0.6669, 0.6656, 0.498], ["Ga", 0.8332, 0.9969, 0.4967], ["Ga", 0.6635, 0.1666, 0.4965], ["Ga", 0.8335, 0.5005, 0.4978], ["Ga", 0.9997, 0.832, 0.4983], ["Ga", 0.0038, 0.3369, 0.4967], ["N", 0.0, 0.5, 0.485], ["N", 0.1667, 0.8333, 0.485], ["N", 0.0, 0.0, 0.485], ["N", 0.1667, 0.3333, 0.485], ["N", 0.3333, 0.6667, 0.485], ["N", 0.3333, 0.1667, 0.485], ["N", 0.5, 0.5, 0.485], ["N", 0.6667, 0.8333, 0.485], ["N", 0.5, 0.0, 0.485], ["N", 0.6667, 0.3333, 0.485], ["N", 0.8333, 0.6667, 0.485], ["N", 0.8333, 0.1667, 0.485], ["Ga", 0.0, 0.5, 0.4467], ["Ga", 0.1667, 0.8333, 0.4467], ["Ga", 0.0, 0.0, 0.4467], ["Ga", 0.1667, 0.3333, 0.4467], ["Ga", 0.3333, 0.6667, 0.4467], ["Ga", 0.3333, 0.1667, 0.4467], ["Ga", 0.5, 0.5, 0.4467], ["Ga", 0.6667, 0.8333, 0.4467], ["Ga", 0.5, 0.0, 0.4467], ["Ga", 0.6667, 0.3333, 0.4467], ["Ga", 0.8333, 0.6667, 0.4467], ["Ga", 0.8333, 0.1667, 0.4467], ["N", 0.1667, 0.6667, 0.4342], ["N", 0.3333, 1.0, 0.4342], ["N", 0.1667, 0.1667, 0.4342], ["N", 0.3333, 0.5, 0.4342], ["N", 0.5, 0.8333, 0.4342], ["N", 0.5, 0.3333, 0.4342], ["N", 0.6667, 0.6667, 0.4342], ["N", 0.8333, 1.0, 0.4342], ["N", 0.6667, 0.1667, 0.4342], ["N", 0.8333, 0.5, 0.4342], ["N", 0.0, 0.8333, 0.4342], ["N", 1.0, 0.3333, 0.4342], ["Ga", 0.1667, 0.6667, 0.396], ["Ga", 0.3333, 1.0, 0.396], ["Ga", 0.1667, 0.1667, 0.396], ["Ga", 0.3333, 0.5, 0.396], ["Ga", 0.5, 0.8333, 0.396], ["Ga", 0.5, 0.3333, 0.396], ["Ga", 0.6667, 0.6667, 0.396], ["Ga", 0.8333, 1.0, 0.396], ["Ga", 0.6667, 0.1667, 0.396], ["Ga", 0.8333, 0.5, 0.396], ["Ga", 0.0, 0.8333, 0.396], ["Ga", 1.0, 0.3333, 0.396], ["N", 0.0, 0.5, 0.3835], ["N", 0.1667, 0.8333, 0.3835], ["N", 0.0, 0.0, 0.3835], ["N", 0.1667, 0.3333, 0.3835], ["N", 0.3333, 0.6667, 0.3835], ["N", 0.3333, 0.1667, 0.3835], ["N", 0.5, 0.5, 0.3835], ["N", 0.6667, 0.8333, 0.3835], ["N", 0.5, 0.0, 0.3835], ["N", 0.6667, 0.3333, 0.3835], ["N", 0.8333, 0.6667, 0.3835], ["N", 0.8333, 0.1667, 0.3835], ["Ga", 0.0, 0.5, 0.3452], ["Ga", 0.1667, 0.8333, 0.3452], ["Ga", 0.0, 0.0, 0.3452], ["Ga", 0.1667, 0.3333, 0.3452], ["Ga", 0.3333, 0.6667, 0.3452], ["Ga", 0.3333, 0.1667, 0.3452], ["Ga", 0.5, 0.5, 0.3452], ["Ga", 0.6667, 0.8333, 0.3452], ["Ga", 0.5, 0.0, 0.3452], ["Ga", 0.6667, 0.3333, 0.3452], ["Ga", 0.8333, 0.6667, 0.3452], ["Ga", 0.8333, 0.1667, 0.3452], ["N", 0.1667, 0.6667, 0.3327], ["N", 0.3333, 1.0, 0.3327], ["N", 0.1667, 0.1667, 0.3327], ["N", 0.3333, 0.5, 0.3327], ["N", 0.5, 0.8333, 0.3327], ["N", 0.5, 0.3333, 0.3327], ["N", 0.6667, 0.6667, 0.3327], ["N", 0.8333, 1.0, 0.3327], ["N", 0.6667, 0.1667, 0.3327], ["N", 0.8333, 0.5, 0.3327], ["N", 0.0, 0.8333, 0.3327], ["N", 1.0, 0.3333, 0.3327], ["H", 0.3333, 1.0, 0.3128], ["H", 0.1667, 0.1667, 0.3128], ["H", 0.3333, 0.5, 0.3128], ["H", 0.5, 0.8333, 0.3128], ["H", 0.6667, 0.6667, 0.3128], ["H", 0.6667, 0.1667, 0.3128], ["H", 0.8333, 0.5, 0.3128], ["H", 0.0, 0.8333, 0.3128], ["H", 1.0, 0.3333, 0.3128], ["Ga", 0.0006, 0.5078, 0.0055], ["Ga", 0.1497, 0.8194, 0.0016], ["Ga", 0.9992, 0.002, 0.0005], ["Ga", 0.1666, 0.3332, 0.9965], ["Ga", 0.3295, 0.6748, 0.999], ["Ga", 0.3314, 0.1669, 0.9993], ["Ga", 0.5035, 0.5044, 0.9976], ["Ga", 0.6668, 0.837, 0.9989], ["Ga", 0.5011, 0.0029, 0.9978], ["Ga", 0.6726, 0.3372, 0.9996], ["Ga", 0.8486, 0.6687, 0.0034], ["Ga", 0.8328, 0.1671, 0.9989], ["N", 0.1676, 0.668, 0.0151], ["N", 0.3266, 0.9931, 0.0103], ["N", 0.1665, 0.17, 0.0123], ["N", 0.3332, 0.5039, 0.0102], ["N", 0.5011, 0.8368, 0.0121], ["N", 0.5023, 0.3352, 0.0113], ["N", 0.6752, 0.6706, 0.0109], ["N", 0.8328, 0.002, 0.0125], ["N", 0.6668, 0.1685, 0.012], ["N", 0.8312, 0.4976, 0.0155], ["N", 0.001, 0.8409, 0.0153], ["N", 0.0008, 0.3372, 0.0111], ["Ga", 0.1684, 0.6678, 0.0524], ["Ga", 0.333, 0.9993, 0.0497], ["Ga", 0.1668, 0.1674, 0.0502], ["Ga", 0.3328, 0.5001, 0.0491], ["Ga", 0.5003, 0.8342, 0.05], ["Ga", 0.5005, 0.334, 0.0498], ["Ga", 0.6671, 0.6673, 0.0499], ["Ga", 0.833, 0.9998, 0.0503], ["Ga", 0.6666, 0.1667, 0.0501], ["Ga", 0.8317, 0.4989, 0.0527], ["Ga", 0.0006, 0.8352, 0.0523], ["Ga", 0.0005, 0.3322, 0.0503], ["N", 0.0, 0.5, 0.0633], ["N", 0.1667, 0.8333, 0.0633], ["N", 0.0, 0.0, 0.0633], ["N", 0.1667, 0.3333, 0.0633], ["N", 0.3333, 0.6667, 0.0633], ["N", 0.3333, 0.1667, 0.0633], ["N", 0.5, 0.5, 0.0633], ["N", 0.6667, 0.8333, 0.0633], ["N", 0.5, 0.0, 0.0633], ["N", 0.6667, 0.3333, 0.0633], ["N", 0.8333, 0.6667, 0.0633], ["N", 0.8333, 0.1667, 0.0633], ["Ga", 0.0, 0.5, 0.1015], ["Ga", 0.1667, 0.8333, 0.1015], ["Ga", 0.0, 0.0, 0.1015], ["Ga", 0.1667, 0.3333, 0.1015], ["Ga", 0.3333, 0.6667, 0.1015], ["Ga", 0.3333, 0.1667, 0.1015], ["Ga", 0.5, 0.5, 0.1015], ["Ga", 0.6667, 0.8333, 0.1015], ["Ga", 0.5, 0.0, 0.1015], ["Ga", 0.6667, 0.3333, 0.1015], ["Ga", 0.8333, 0.6667, 0.1015], ["Ga", 0.8333, 0.1667, 0.1015], ["N", 0.1667, 0.6667, 0.114], ["N", 0.3333, 1.0, 0.114], ["N", 0.1667, 0.1667, 0.114], ["N", 0.3333, 0.5, 0.114], ["N", 0.5, 0.8333, 0.114], ["N", 0.5, 0.3333, 0.114], ["N", 0.6667, 0.6667, 0.114], ["N", 0.8333, 1.0, 0.114], ["N", 0.6667, 0.1667, 0.114], ["N", 0.8333, 0.5, 0.114], ["N", 0.0, 0.8333, 0.114], ["N", 1.0, 0.3333, 0.114], ["Ga", 0.1667, 0.6667, 0.1522], ["Ga", 0.3333, 1.0, 0.1522], ["Ga", 0.1667, 0.1667, 0.1522], ["Ga", 0.3333, 0.5, 0.1522], ["Ga", 0.5, 0.8333, 0.1522], ["Ga", 0.5, 0.3333, 0.1522], ["Ga", 0.6667, 0.6667, 0.1522], ["Ga", 0.8333, 1.0, 0.1522], ["Ga", 0.6667, 0.1667, 0.1522], ["Ga", 0.8333, 0.5, 0.1522], ["Ga", 0.0, 0.8333, 0.1522], ["Ga", 1.0, 0.3333, 0.1522], ["N", 0.0, 0.5, 0.1647], ["N", 0.1667, 0.8333, 0.1647], ["N", 0.0, 0.0, 0.1647], ["N", 0.1667, 0.3333, 0.1647], ["N", 0.3333, 0.6667, 0.1647], ["N", 0.3333, 0.1667, 0.1647], ["N", 0.5, 0.5, 0.1647], ["N", 0.6667, 0.8333, 0.1647], ["N", 0.5, 0.0, 0.1647], ["N", 0.6667, 0.3333, 0.1647], ["N", 0.8333, 0.6667, 0.1647], ["N", 0.8333, 0.1667, 0.1647], ["Ga", 0.0, 0.5, 0.203], ["Ga", 0.1667, 0.8333, 0.203], ["Ga", 0.0, 0.0, 0.203], ["Ga", 0.1667, 0.3333, 0.203], ["Ga", 0.3333, 0.6667, 0.203], ["Ga", 0.3333, 0.1667, 0.203], ["Ga", 0.5, 0.5, 0.203], ["Ga", 0.6667, 0.8333, 0.203], ["Ga", 0.5, 0.0, 0.203], ["Ga", 0.6667, 0.3333, 0.203], ["Ga", 0.8333, 0.6667, 0.203], ["Ga", 0.8333, 0.1667, 0.203], ["N", 0.1667, 0.6667, 0.2155], ["N", 0.3333, 1.0, 0.2155], ["N", 0.1667, 0.1667, 0.2155], ["N", 0.3333, 0.5, 0.2155], ["N", 0.5, 0.8333, 0.2155], ["N", 0.5, 0.3333, 0.2155], ["N", 0.6667, 0.6667, 0.2155], ["N", 0.8333, 1.0, 0.2155], ["N", 0.6667, 0.1667, 0.2155], ["N", 0.8333, 0.5, 0.2155], ["N", 0.0, 0.8333, 0.2155], ["N", 1.0, 0.3333, 0.2155], ["H", 0.3333, 1.0, 0.2354], ["H", 0.1667, 0.1667, 0.2354], ["H", 0.3333, 0.5, 0.2354], ["H", 0.5, 0.8333, 0.2354], ["H", 0.6667, 0.6667, 0.2354], ["H", 0.6667, 0.1667, 0.2354], ["H", 0.8333, 0.5, 0.2354], ["H", 0.0, 0.8333, 0.2354], ["H", 1.0, 0.3333, 0.2354], ["Sc", 0.8236, 0.459, 0.6061], ["O", 0.9679, 0.7747, 0.6993], ["O", 0.7176, 0.5149, 0.8554], ["Sc", 0.9795, 0.3041, 0.6443], ["Sc", 0.9297, 0.6533, 0.6647], ["O", 0.4272, 0.3845, 0.7667], ["O", 0.5942, 0.6655, 0.8119], ["O", 0.8318, 0.1521, 0.9634], ["O", 0.1367, 0.6852, 0.6729], ["O", 0.8354, 0.981, 0.8032], ["Sc", 0.5865, 0.8072, 0.8903], ["Ca", 0.8173, 0.0639, 0.6014], ["O", 0.0694, 0.172, 0.9125], ["O", 0.5587, 0.3214, 0.9024], ["Ca", 0.4501, 0.964, 0.736], ["O", 0.8326, 0.6216, 0.9226], ["Ca", 0.1224, 0.6984, 0.7162], ["O", 0.3421, 0.66, 0.5864], ["Ca", 0.4484, 0.2073, 0.7129], ["O", 0.6549, 0.8395, 0.9626], ["O", 0.8221, 0.6423, 0.5854], ["O", 0.1379, 0.2979, 0.9613], ["O", 0.207, 0.0028, 0.9194], ["Ca", 0.3358, 0.448, 0.7289], ["O", 0.2629, 0.9492, 0.7119], ["Ca", 0.7594, 0.3254, 0.8997], ["O", 0.4158, 0.1234, 0.7601], ["Sc", 0.5673, 0.7438, 0.7206], ["O", 0.3572, 0.305, 0.8587], ["O", 0.4922, 0.851, 0.9185], ["Ca", 0.8843, 0.0613, 0.8823], ["O", 0.384, 0.8635, 0.6336], ["Ca", 0.3517, 0.0032, 0.6047], ["O", 0.9647, 0.6145, 0.6284], ["Sc", 0.5324, 0.4309, 0.8753], ["Ca", 0.8707, 0.9581, 0.66], ["O", 0.0571, 0.0895, 0.8513], ["O", 0.167, 0.4827, 0.6378], ["O", 0.6833, 0.9275, 0.6314], ["Ca", 0.2798, 0.9213, 0.6662], ["O", 0.6367, 0.4373, 0.6314], ["O", 0.173, 0.8299, 0.5852], ["O", 0.4165, 0.2237, 0.6709], ["Ca", 0.8024, 0.7015, 0.8845], ["O", 0.6347, 0.9405, 0.7385], ["O", 0.9432, 0.5994, 0.7441], ["Sc", 0.9768, 0.2609, 0.9355], ["O", 0.6514, 0.9318, 0.8596], ["O", 0.785, 0.1454, 0.9117], ["O", 0.491, 0.5015, 0.5854], ["Ca", 0.6794, 0.6775, 0.6136], ["O", 0.3889, 0.7092, 0.6981], ["Ca", 0.9958, 0.8225, 0.6091], ["O", 0.5163, 0.5224, 0.9623], ["O", 0.9971, 0.9672, 0.9654], ["Sc", 0.8974, 0.5358, 0.9469], ["O", 0.6471, 0.3265, 0.5831], ["Sc", 0.0872, 0.9626, 0.7142], ["Sc", 0.7369, 0.0652, 0.7064], ["Ca", 0.5241, 0.3432, 0.9446], ["O", 0.5424, 0.5562, 0.7055], ["O", 0.7729, 0.8669, 0.9062], ["Sc", 0.152, 0.1098, 0.9438], ["O", 0.993, 0.6766, 0.9766], ["Sc", 0.5115, 0.8335, 0.606], ["Sc", 0.1577, 0.1623, 0.6039], ["Ca", 0.2123, 0.1274, 0.8846], ["O", 0.527, 0.9927, 0.5841], ["O", 0.9042, 0.1739, 0.7311], ["O", 0.5835, 0.1072, 0.6995], ["O", 0.8097, 0.4741, 0.6847], ["Ca", 0.7515, 0.584, 0.7164], ["O", 0.3313, 0.173, 0.9638], ["Ca", 0.4426, 0.655, 0.9439], ["Sc", 0.4987, 0.3467, 0.6027], ["Sc", 0.2227, 0.5556, 0.6779], ["O", 0.1074, 0.4601, 0.7103], ["O", 0.5209, 0.0288, 0.9621], ["O", 0.3317, 0.1725, 0.5838], ["Sc", 0.5625, 0.5986, 0.7746], ["O", 0.1569, 0.1168, 0.799], ["Sc", 0.9891, 0.9594, 0.8193], ["Ca", 0.8713, 0.3847, 0.7223], ["O", 0.8505, 0.7636, 0.6449], ["Ca", 0.6667, 0.2821, 0.6614], ["O", 0.1727, 0.3306, 0.5847], ["O", 0.5485, 0.6105, 0.889], ["Ca", 0.1587, 0.6505, 0.6115], ["O", 0.246, 0.3696, 0.6803], ["O", 0.6522, 0.3588, 0.7349], ["O", 0.993, 0.0071, 0.5845], ["Ca", 0.5258, 0.8211, 0.6623], ["O", 0.4455, 0.6442, 0.7523], ["O", 0.204, 0.1992, 0.7301], ["Sc", 0.7565, 0.6248, 0.8222], ["O", 0.6705, 0.8362, 0.5838], ["O", 0.9454, 0.7643, 0.8048], ["Ca", 0.3273, 0.9008, 0.9384], ["Ca", 0.8162, 0.7947, 0.9442], ["O", 0.0699, 0.0779, 0.6852], ["O", 0.0408, 0.9315, 0.7535], ["Ca", 0.8379, 0.9835, 0.759], ["Sc", 0.9051, 0.72, 0.7668], ["O", 0.9578, 0.4272, 0.9256], ["Sc", 0.5713, 0.3297, 0.7687], ["O", 0.9853, 0.4821, 0.5841], ["O", 0.7015, 0.8847, 0.6914], ["O", 0.3278, 0.3245, 0.627], ["Sc", 0.6873, 0.8573, 0.8278], ["O", 0.1919, 0.0255, 0.6333], ["O", 0.3023, 0.7088, 0.9651], ["O", 0.7232, 0.3894, 0.965], ["O", 0.7358, 0.7306, 0.7509], ["O", 0.473, 0.6341, 0.6346], ["Ca", 0.4914, 0.4719, 0.6635], ["Sc", 0.0633, 0.2465, 0.7043], ["Sc", 0.2309, 0.1917, 0.6593], ["Sc", 0.3174, 0.491, 0.6107], ["O", 0.0117, 0.1539, 0.6308], ["O", 0.8142, 0.2889, 0.6277], ["O", 0.8206, 0.8103, 0.8445], ["Sc", 0.2322, 0.1246, 0.7641], ["Ca", 0.2158, 0.2753, 0.8287], ["O", 0.8972, 0.2098, 0.6792], ["Sc", 0.6636, 0.0072, 0.9417], ["O", 0.7036, 0.52, 0.7867]]}, "definitions": "The barrier for holes is the channel's valence edge less the insulator's, and that for electrons is the insulator's conduction edge less the channel's. By our own rule, the glass's valence edge passes over one filled level for every 20 anions, which in oxides usually puts it 0.2 to 0.7 eV under the highest, and with nitrogen can put it further. Its conduction edge passes over up to as many empty levels that are spread over fewer than ten atoms.", "run_times": ["r²SCAN and HSE06 on the channel's crystal (4 atoms): 11 s on 16 vCPUs (Intel Xeon).", "melt, quench and vibrations of the glass with PET-MAD, 6 runs (108 atoms): 1,427 to 1,481 s each on 4 vCPUs (Intel Xeon).", "r²SCAN relaxation of the glass in the DFT code, 6 runs (108 atoms): 115 to 456 s each on 16 vCPUs (AMD EPYC).", "levels of the glass in the DFT code, once with HSE06 and twice with dielectric-dependent PBE0, 6 runs (108 atoms): 247 to 586 s each on 16 vCPUs (AMD EPYC, Intel Xeon).", "melt and quench of the insulator on the channel with PET-MAD, 10 runs (294 atoms): 735 to 2,307 s each on 16 vCPUs (AMD EPYC, Intel Xeon).", "r²SCAN relaxation of the stack in the DFT code, 10 runs (384 atoms): 409 to 1,208 s each on 16 vCPUs (AMD EPYC, Intel Xeon)."]}